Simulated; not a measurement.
{"formula": "La2MgSi2", "space_group": "P4/mbm", "property": "orbital make-up of the electronic states", "method": {"name": "r²SCAN, with Löwdin's projections of the states", "program": "our DFT code", "known_error": "In our tests on 61 crystals, our DFT code and VASP agreed within 0.05 eV on a centre and 1 point on a share nine times in ten, but another choice of orbitals often changes a share by 10 to 60% of itself, and typically moves a centre by 0.1 eV, or by 0.3 for an early metal's d and 0.7 for a metal's p."}, "notes": ["Our DFT code projects the states on free atoms' orbitals, made orthogonal by Löwdin's method, and our own script averages over energy, so counts and shares are approximate.", "A shell's centre is the mean energy of the middle 80% of its filled states, over all its element's atoms, and its marks are the means around their 10% and 90% points. Its count includes its share of the bonds, so a formally empty shell has one too.", "Energies are from the Fermi level, and states are counted down to −12 eV, or −17 for La 5d and Si 3p. A shell may have gaps between its marks, so its centre is a mean and needn't be a level. Weight in a distant band can pull a mark far out, and the centre too.", "Densities of states are of both spins, and are converged to about 5%, except beside narrow peaks and in dips. Those at the Fermi level are averaged over about 0.1 eV, so beside a steep edge they take in its tail.", "The rest of the states lies in shells that aren't named, such as most elements' outer s, or in no orbital, as between the atoms. Most metals' empty p shells aren't projected on, so their neighbours' counts and shares take in part of that weight.", "The d shell of La is wide enough to take in part of the neighbours' states, so its weight in the filled states and at the Fermi level can be too high.", "The f shell of La is empty in the free atom, so its count is mixed in from other states, and its weight in the filled states and at the Fermi level depends much on the projection."], "structure": {"cell": {"a": 7.533, "c": 4.499}, "sites": [["La", "4g", 0.1802, 0.6802, 0], ["Mg", "2b", 0, 0, 0.5], ["Si", "4h", 0.3874, 0.8874, 0.5]], "relaxed_in": "r²SCAN", "starting_structure": "a calculated one from the Materials Project"}, "values": {"filled_shells": {"La 5d": {"electrons_per_atom": 2.3, "centre_eV": -1.88, "lower_mark_eV": -6.2, "upper_mark_eV": -0.4}, "La 4f": {"electrons_per_atom": 0.1, "centre_eV": -1.4, "lower_mark_eV": -4.2, "upper_mark_eV": -0.3}, "Si 3p": {"electrons_per_atom": 3.1, "centre_eV": -2.13, "lower_mark_eV": -5.0, "upper_mark_eV": -0.7}}, "states_at_the_fermi_level_per_eV_per_atom": 0.37, "mean_states_per_eV_per_atom_in_ranges_from_the_fermi_level": {"−1.5 to 0 eV": 0.68, "−0.3 to 0 eV": 0.32, "0 to 0.3 eV": 0.37, "0 to 1.5 eV": 0.52}, "shares_at_the_fermi_level_percent": {"La 5d": 68, "Si 3p": 13, "La 4f": 5, "the rest": 14}, "states_at_the_fermi_level_per_eV_per_atom_of_its_element": {"La 5d": 0.62, "La 4f": 0.042, "Si 3p": 0.12}}, "ground_state": {"method": "r²SCAN", "program": "our DFT code", "energy_above_hull_meV_per_atom": 0, "magnetic_order": "none"}, "notes_on_the_results": {"notes": ["Within 1.5 eV of the Fermi level the density of states, per eV and atom and averaged over about 0.1 eV, is highest (1.09) at +1.35 eV. Within 1.5 eV of the Fermi level it is lowest (0.24) at +0.55 eV."]}, "run_times": {"this_property": ["Our DFT code, r²SCAN single point with density of states (10 atoms, 200 k-points, 1,215-point k-mesh for the density of states): 16 s on 16 vCPUs (AMD EPYC)."]}}